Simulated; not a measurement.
{"formula": "Y3CuZn", "space_group": "Cmcm", "property": "orbital make-up of the electronic states", "method": {"name": "r²SCAN, with Löwdin's projections of the states", "program": "our DFT code", "known_error": "In our tests on 61 crystals, our DFT code and VASP agreed within 0.05 eV on a centre and 1 point on a share nine times in ten, but another choice of orbitals often changes a share by 10 to 60% of itself, and typically moves a centre by 0.1 eV, or by 0.3 for an early metal's d and 0.7 for a metal's p."}, "notes": ["Our DFT code projects the states on free atoms' orbitals, made orthogonal by Löwdin's method, and our own script averages over energy, so counts and shares are approximate.", "A shell's centre is the mean energy of the middle 80% of its filled states, over all its element's atoms, and its marks are the means around their 10% and 90% points. Its count includes its share of the bonds, so a formally empty shell has one too.", "In our tests against measurement (in arXiv:1505.05245 and arXiv:2007.11150), r²SCAN put the d states of Zn and Cd 1.6 to 3.2 eV too high.", "Energies are from the Fermi level, and states are counted down to −12 eV, or −17 for Y 4d and Zn 3d. A shell may have gaps between its marks, so its centre is a mean and needn't be a level. Weight in a distant band can pull a mark far out, and the centre too.", "Densities of states are of both spins, and are converged to about 5%, except beside narrow peaks and in dips. Those at the Fermi level are averaged over about 0.1 eV, so beside a steep edge they take in its tail.", "The rest of the states lies in shells that aren't named, such as most elements' outer s, or in no orbital, as between the atoms. Most metals' empty p shells aren't projected on, so their neighbours' counts and shares take in part of that weight.", "The d shell of Y is wide enough to take in part of the neighbours' states, so its weight in the filled states and at the Fermi level can be too high."], "caution": "The crystal's structure or ground state is in some doubt; see the notes after the results.", "structure": {"cell": {"a": 4.996, "b": 19.289, "c": 5.003}, "sites": [["Y", "4c", 0, 0.0688, 0.25], ["Y", "4c", 0, 0.2481, 0.25], ["Y", "4c", 0, 0.4278, 0.25], ["Cu", "4c", 0, 0.6609, 0.25], ["Zn", "4c", 0, 0.8416, 0.25]], "relaxed_in": "r²SCAN", "starting_structure": "a calculated one from the Alexandria database"}, "values": {"filled_shells": {"Y 4d": {"electrons_per_atom": 2.3, "centre_eV": -1.55, "lower_mark_eV": -4.0, "upper_mark_eV": -0.3}, "Cu 3d": {"electrons_per_atom": 9.7, "centre_eV": -3.08, "lower_mark_eV": -3.2, "upper_mark_eV": -2.7}, "Zn 3d": {"electrons_per_atom": 9.9, "centre_eV": -7.31, "lower_mark_eV": -7.3, "upper_mark_eV": -7.3}}, "states_at_the_fermi_level_per_eV_per_atom": 0.72, "mean_states_per_eV_per_atom_in_ranges_from_the_fermi_level": {"−1.5 to 0 eV": 0.72, "−0.3 to 0 eV": 0.69, "0 to 0.3 eV": 0.95, "0 to 1.5 eV": 0.88}, "shares_at_the_fermi_level_percent": {"Y 4d": 74, "Cu 3d": 3, "the rest": 22}, "states_at_the_fermi_level_per_eV_per_atom_of_its_element": {"Y 4d": 0.88, "Cu 3d": 0.13, "Zn 3d": 0.014}}, "ground_state": {"method": "r²SCAN", "program": "our DFT code", "energy_above_hull_meV_per_atom": 38, "magnetic_order": "antiferromagnetic"}, "notes_on_the_results": {"notes": ["Within 1.5 eV of the Fermi level the density of states, per eV and atom and averaged over about 0.1 eV, is highest (1.04) at +0.25 eV. Within 1.5 eV of the Fermi level it is lowest (0.50) at −1.30 eV.", "The remaining notes are on the crystal's structure and ground state.", "Only some starts reach its moments, and DFT often gives such a metal moments that the real one lacks, so this one's may not be real."]}, "run_times": {"this_property": ["Our DFT code, r²SCAN single point with density of states, 2 runs (20 atoms, 112 k-points, 637-point k-mesh for the density of states, spin-polarised): 4.5 to 5.5 min each on 16 vCPUs (AMD EPYC)."]}}